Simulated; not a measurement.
{"title": "On fluorinated α-Al₂O₃(0001), with 15.3 F per nm², Hhfac hands one hfac to one Al atom, and leaves with one of the surface's halogen atoms", "sort": "barrier of a ligand exchange", "process": "A model of a step in thermal atomic layer etching. Materials and reagents are varied systematically, so this pair needn't be a known or workable etch.", "equation": "F* + Hhfac → hfac* + HF", "notation": "A star marks what is bound to the surface. Each gas is the one written molecule, though some would condense or form dimers, as those of Al and Ga do strongly. hfac is hexafluoroacetylacetonate.", "surface": "fluorinated α-Al₂O₃(0001), with 15.3 F per nm². The reacting atom is one of the top Al atoms, chosen for its bonds to F. It starts with 3 O and 3 F as neighbours, of which no F is terminal. Only paths that hand the ligand to that atom were searched.", "series": [{"series": "On fluorides and fluorinated surfaces, Hhfac hands one hfac to a metal atom, and leaves with one of the surface's halogen atoms", "what_changes": "the surface", "here": "fluorinated α-Al₂O₃(0001), with 15.3 F per nm²"}, {"series": "On surfaces of Al₂O₃ that end in a halide, Hhfac hands one hfac to a metal atom, and leaves with one of the surface's halogen atoms", "what_changes": "the face or the site", "here": "fluorinated α-Al₂O₃(0001), with 15.3 F per nm²"}, {"series": "On fluorinated α-Al₂O₃(0001), with 15.3 F per nm², HL hands one L to one Al atom, and leaves with one of the surface's halogen atoms", "what_changes": "the ligand L", "here": "hfac"}], "method": {"slab": "The slab was cut from the bulk crystal, with 4 Al–O₃–Al layers, of which the lowest is held. Each outer Al and its three O were replaced by three F. Its back has the same ending, which is held too. For this record DFT relaxed all but the 28 held atoms of the slab's 126 (Al₄₂O₄₂F₄₂), in a periodic cell of 12.58 by 12.58 Å at 120° (1.37 nm²) that is 25 Å high.", "dft": "Plane-wave PAW DFT, with a cutoff of 570 eV (around which the plane waves fade out), the Γ point alone, Gaussian smearing of 0.02 eV and a dipole correction. Each gas is one molecule in a box, at the same cutoff. Structures were converged on r²SCAN+rVV10's own forces, to 0.03 eV/Å unless a doubt says otherwise, by our optimiser, in which a learned potential only chooses the next point. Each energy is then a single point with a search for lower electronic states, magnetic ones included. The values in HSE06-D3(BJ), rev-vdW-DF2, RPBE and ωB97M-V are such single points on r²SCAN+rVV10's structures, and not those methods' own minima or saddles. RPBE has no dispersion term, so can put a state that dispersion binds, as it does a large adsorbed molecule, far too high.", "search": "Paths were searched with the potential PET-MAD (PET-MAD-S 1.6, learned from r²SCAN without spin), with D3(BJ) added. From 32 choices of reacting atoms it relaxed 298 poses with the bonds half made, tried to climb from 65 of them to saddles, and drove the bonds from 20 other starts, and found 12 paths, repeats included. The choices were of these sorts: H goes to a bridging F of the same Al atom; H goes to a bridging F that isn't bonded to that Al atom. 4 of the lowest paths were then tried in DFT. The record gives one that runs downhill from the gas if there is one, and otherwise the lowest, preferring those without side reactions. A lower path, or another reaction altogether, may exist. Any barrier between the gas and the path's start wasn't searched for in DFT. Where a path's products lie above its saddle, it was ranked mostly by their energy in the potential.", "warnings": "The optimiser's points go through the program's interface for dynamics, which can warn of a trajectory's energy whenever the search jumps to an unrelated structure. A real change of electronic state at a given structure shows against its single point, and is then listed as a doubt."}, "known_errors": ["This sort missed our check against the temperatures at which chlorosilanes begin to exchange Cl for F on fluoride powders, which tests only an order. Over 14 cases, the path's highest point over the free reagent in r²SCAN+rVV10 put 16 of 22 like pairs (73%) in the measured order, where the mark was 75% and chance gives 50%. No other reagent or sort of surface was tested. Si(CH₃)₄, which doesn't react, lay above SiCl₄ on 5 of the 5 fluorides that have both values, where the mark was 5 of 6. No single step's measured barrier was found.", "A search with twice the effort and another seed led DFT to a highest saddle or a product over 0.1 eV lower in 8 of 28 repeated cases (by up to 1.19 eV), and to another sort of outcome in 3. On bare oxides alone, it found a lower one in 4 of 7. A finer k-mesh changed 14 cases' energies by 0.003 eV on average (0.4% of their mean size), and by at most 0.01.", "Molecules and crystals passed our check of the changes between like cases, against measured or tabulated enthalpies, which include the vibrations that these energies lack. r²SCAN+rVV10's mean errors, with their shares of the enthalpies' mean size, were 0.17 eV (5%) for 19 sublimations of halides, 0.10 eV (9%) for 13 gaseous dimers and adducts, 0.31 eV (33%) for 9 gas reactions that each exchange two to four F for Cl (half of it from InF₃ alone) and 0.33 eV (35%) for 4 reactions that form gaseous acetylacetonates. In the first two groups its values mostly lie above the enthalpies. On r²SCAN+rVV10's structures the four shares were 4, 8, 50 and 52% in HSE06-D3(BJ); 11, 10, 39 and 46% in rev-vdW-DF2; 43, 42, 41 and 53% in RPBE; 4, 5, 35 and 24% in ωB97M-V.", "Energies are electronic ones, extrapolated to no smearing, with no zero-point, thermal or entropy terms and no spin–orbit coupling. They hold for this slab and coverage, and the slab's size wasn't varied for this case.", "No deeper bound state was searched for in this case."], "doubts": ["Its metal atoms are sixfold, under a closed layer of bridging F, so it's probably far less reactive than a rough fluorinated surface.", "Some of these results are doubtful; see the notes after them."], "reacting_bonds": {"site_and_mechanism": "H goes to a bridging F that isn't bonded to that Al atom", "bonds_to_form": ["O128–Al104", "H127–F114"], "bonds_to_break": ["H127–O140"]}, "outcome": "No saddle was found on this path, and the barrier is unknown. The atoms were dragged into the product's bonding, and fell out of it when they were let go. The path ends -0.10 eV from the products apart, with a force of 2.7 eV/Å, so it may rise well above them.", "values": [{"quantity": "barrier", "definition": "No saddle was found, in r²SCAN+rVV10. The other methods didn't test that.", "eV": null}, {"quantity": "adsorption energy", "definition": "The energy of the path's start less that of the reactants apart. It's negative where the gas binds, before it reacts. Only places near the reacting sites were searched.", "eV": {"r²SCAN+rVV10": -0.53, "HSE06-D3(BJ)": -0.48, "rev-vdW-DF2": -0.4, "RPBE": 0.33, "ωB97M-V": -0.54}, "agreement": "The slab's 4 methods with dispersion agree on the sign, and span 0.14 eV, or 26% of r²SCAN+rVV10's value. RPBE, without dispersion, has the opposite sign to r²SCAN+rVV10."}, {"quantity": "reaction energy", "definition": "The energy of the products apart less that of the reactants apart. It's negative where the step releases energy. The surface after was relaxed from this path's end, and may not be in its lowest form.", "eV": {"r²SCAN+rVV10": 1.83, "HSE06-D3(BJ)": 1.79, "rev-vdW-DF2": 1.9, "RPBE": 2.87, "ωB97M-V": 1.57}, "agreement": "The slab's 4 methods with dispersion agree on the sign, and span 0.33 eV, or 18% of r²SCAN+rVV10's value. RPBE, without dispersion, has the same sign as r²SCAN+rVV10."}, {"quantity": "reaction energy once the surface has settled", "definition": "The same equation's energy, with the surface after in the lowest form that a separate search found for the ligand on that atom. It was relaxed by DFT, at a cutoff of 570 eV throughout, and no path to it was calculated. This record's doubts don't cover that form.", "eV": {"r²SCAN+rVV10": 1.45, "rev-vdW-DF2": 1.5, "RPBE": 2.27, "HSE06-D3(BJ)": 1.32, "ωB97M-V": 1.18}, "agreement": "The slab's 4 methods with dispersion agree on the sign, and span 0.32 eV, or 22% of r²SCAN+rVV10's value. RPBE, without dispersion, has the same sign as r²SCAN+rVV10."}], "notes": ["Once the gas had left, the ligand moved to another atom, from Al104 to Al103 and Al92.", "DFT also converged a saddle of a proposed path, at +1.61 eV from the reactants apart, which isn't on the path that is given."], "states": {"about": "All of these are r²SCAN+rVV10's, unless a key names another method. An atom's number is its place in the cell, and a bonded neighbour is any atom within about 1.3 times the sum of the covalent radii, which at a saddle can be a mere contact. Energies count from the surface before the step, with any arriving gas far away. Stiff vibrations are the harmonic ones above 1300 cm⁻¹, of the atoms around the reacting bonds alone. A slab's gap and edges are those of the whole thin slab at its k-points, surface states and underside included, so they aren't the material's own. Where a molecule has no bound empty level, its LUMO is a state of its box. The dipole is the whole cell's, and is positive where its positive end is on top.", "in_order": [{"state": "the surface before the step", "is": "a minimum", "bonded_neighbours_Å": {"Al104": "F113 1.76, F116 1.76, F120 1.76, O79 1.92, O74 1.92, O73 1.92", "F114": "Al103 1.76, Al92 1.84"}, "bader_charges_e": {"Al104": 2.62, "F114": -0.89}, "gap_eV": {"r²SCAN+rVV10": 7.71, "HSE06-D3(BJ)": 8.7}, "band_edges_from_the_vacuum_eV": {"r²SCAN+rVV10": {"highest_filled": -9.32, "lowest_empty": -1.61}, "HSE06-D3(BJ)": {"highest_filled": -10.19, "lowest_empty": -1.5}}, "dipole_e_Å": -0.04}, {"state": "the arriving gas", "is": "a molecule of C₅H₂O₂F₆", "lengths_Å": {"H127–O140": 1.01}, "stiff_vibrations_per_cm": [1388, 1543, 1665, 2895], "bonded_neighbours_Å": {"H127": "O140 1.01", "O128": "C129 1.23", "O140": "H127 1.01, C135 1.31"}, "bader_charges_e": {"H127": 0.65, "O128": -1.15, "O140": -1.16}, "homo_lumo_gap_eV": {"r²SCAN+rVV10": 3.76, "HSE06-D3(BJ)": 4.67}}, {"state": "the path's start", "is": "a minimum", "energy_eV": -0.53, "lengths_Å": {"O128–Al104": 3.41, "H127–F114": 3.36, "H127–O140": 1.01}, "stiff_vibrations_per_cm": [1390, 1538, 1661, 2924], "bonded_neighbours_Å": {"Al104": "F113 1.75, F116 1.76, F120 1.76, O74 1.92, O73 1.92, O79 1.92", "F114": "Al103 1.76, Al92 1.85", "H127": "O140 1.01", "O128": "C129 1.23", "O140": "H127 1.01, C135 1.31"}, "bader_charges_e": {"Al104": 2.62, "F114": -0.89, "H127": 0.65, "O128": -1.15, "O140": -1.16, "sum over the atoms from the gas": 0.01}, "gap_eV": {"r²SCAN+rVV10": 3.73, "HSE06-D3(BJ)": 4.65}, "dipole_e_Å": -0.02}, {"state": "the path's end", "is": "no minimum, but the point to which the atoms were dragged", "energy_eV": 1.73, "lengths_Å": {"O128–Al104": 1.99, "H127–F114": 1.1, "H127–O140": 1.35}}, {"state": "the surface after the step", "is": "a minimum", "lengths_Å": {"O128–Al104": 3.17}, "stiff_vibrations_per_cm": [1377, 1795], "bonded_neighbours_Å": {"Al104": "F113 1.75, F116 1.76, F120 1.77, O74 1.91, O73 1.92, O79 1.92", "O128": "C129 1.20", "O140": "C135 1.37, Al103 1.85, Al92 2.04"}, "bader_charges_e": {"Al104": 2.62, "O128": -1.12, "O140": -1.42}, "gap_eV": {"r²SCAN+rVV10": 4.25, "HSE06-D3(BJ)": 5.59}, "band_edges_from_the_vacuum_eV": {"r²SCAN+rVV10": {"highest_filled": -7.49, "lowest_empty": -3.24}, "HSE06-D3(BJ)": {"highest_filled": -8.32, "lowest_empty": -2.73}}, "dipole_e_Å": -0.07, "other_bonds_since_the_reactants": "Al92–O140 and Al103–O140 formed"}, {"state": "the leaving gas", "is": "a molecule of HF", "lengths_Å": {"H127–F114": 0.92}, "stiff_vibrations_per_cm": [4093], "bonded_neighbours_Å": {"F114": "H127 0.92", "H127": "F114 0.92"}, "bader_charges_e": {"F114": -0.72, "H127": 0.72}, "homo_lumo_gap_eV": {"r²SCAN+rVV10": 9.74, "HSE06-D3(BJ)": 10.74}}]}, "structures": {"about": "Positions in Å of the reacting groups and the atoms that hold them, with the vacuum along +z. The minima and saddles are r²SCAN+rVV10's. The slab is periodic in its plane, so two bonded atoms may be printed a cell apart.", "the path's start": "O73 1.11 0.96 10.24; O74 0.28 -1.44 10.24; O79 -1.39 0.48 10.24; Al92 -1.79 2.08 11.15; Al103 -4.49 1.56 11.48; Al104 0.01 -0.01 11.48; F113 1.52 -0.32 12.30; F114 -2.97 1.25 12.31; F116 -1.04 -1.15 12.31; F120 -0.48 1.47 12.31; H127 -1.60 -0.47 14.86; O128 -0.03 -0.13 14.89; C129 -0.07 1.06 15.22; C130 1.26 1.82 15.42; F131 1.41 2.14 16.72; F132 2.30 1.09 15.04; F133 1.25 2.97 14.72; C134 -1.27 1.78 15.47; C135 -2.45 1.11 15.35; C136 -3.79 1.75 15.66; F137 -3.69 3.07 15.76; F138 -4.69 1.46 14.71; F139 -4.26 1.27 16.82; O140 -2.55 -0.15 15.01; H141 -1.26 2.83 15.75", "the surface after the step": "O73 1.11 0.96 10.23; O74 0.27 -1.44 10.23; O79 -1.40 0.49 10.27; Al92 -1.79 2.09 11.19; Al103 -4.50 1.56 11.52; Al104 0.01 -0.01 11.47; F113 1.53 -0.33 12.28; F116 -1.03 -1.14 12.31; F120 -0.44 1.52 12.25; O128 0.39 0.64 14.55; C129 -0.38 1.55 14.72; C130 0.17 2.92 15.22; F131 0.10 2.92 16.57; F132 1.43 3.10 14.86; F133 -0.57 3.95 14.78; C134 -1.85 1.43 14.76; C135 -2.91 1.26 13.96; C136 -4.21 0.95 14.73; F137 -4.08 1.11 16.05; F138 -5.23 1.74 14.36; F139 -4.58 -0.32 14.52; O140 -3.02 1.27 12.60; H141 -2.13 1.44 15.81"}, "notes_on_the_results": {"doubts": ["This path leaves the surface 0.38 eV above its lowest form, so its reaction energy, and any rise to its products, overstate what the exchange has to cost."]}, "run_times": ["search for a molecule's low forms with the learned potential OrbMol-v2, 2 runs (2 to 15 atoms): 16 to 82 s each on 8 vCPUs (AMD EPYC).", "search for the step's paths with the learned potential PET-MAD and D3(BJ) (141 atoms): 7,175 s on 16 vCPUs (AMD EPYC).", "r²SCAN+rVV10 relaxation, with the learned potential PET-MAD choosing the steps, 10 runs (126 to 141 atoms): 31 to 223 s each on 16 vCPUs (AMD EPYC, AMD EPYC 9755).", "r²SCAN+rVV10 single point, with a search for lower electronic states, 12 runs (126 to 141 atoms): 44 to 171 s each on 16 vCPUs (AMD EPYC, AMD EPYC 9755).", "r²SCAN+rVV10 relaxation of a molecule in the DFT code, with the learned potential PET-MAD choosing the steps, 3 runs (2 to 15 atoms): 15 to 44 s each on 8 vCPUs (AMD EPYC).", "r²SCAN+rVV10 single point of a molecule in the DFT code, with a search for lower electronic states, 4 runs (2 to 15 atoms): 14 to 38 s each on 8 vCPUs (AMD EPYC).", "r²SCAN+rVV10 search for saddles and their ends in the DFT code, with the learned potential PET-MAD choosing the steps (141 atoms): 2,863 s on 16 vCPUs (AMD EPYC).", "rev-vdW-DF2 single point of a molecule in the DFT code, with a search for lower electronic states, 3 runs (2 to 15 atoms): 14 to 22 s each on 8 vCPUs (AMD EPYC).", "RPBE single point of a molecule in the DFT code, with a search for lower electronic states, 3 runs (2 to 15 atoms): 8 to 12 s each on 8 vCPUs (AMD EPYC).", "HSE06-D3(BJ) single point of a molecule in the DFT code, with a search for lower electronic states, 2 runs (15 atoms): 17 to 19 s each on one H200.", "ωB97M-V single point of a molecule in the DFT code, with a search for lower electronic states, 2 runs (15 atoms): 18 to 22 s each on one H200.", "HSE06-D3(BJ) single point of a molecule in the DFT code, with a search for lower electronic states, 2 runs (2 atoms): 13 to 19 s each on 8 vCPUs (AMD EPYC).", "ωB97M-V single point of a molecule in the DFT code, with a search for lower electronic states, 2 runs (2 atoms): 36 to 66 s each on 8 vCPUs (AMD EPYC).", "rev-vdW-DF2 single point, with a search for lower electronic states, 2 runs (126 to 139 atoms): 33 to 88 s each on 16 vCPUs (AMD EPYC, AMD EPYC 9755).", "RPBE single point, with a search for lower electronic states, 2 runs (126 to 139 atoms): 27 to 63 s each on 16 vCPUs (AMD EPYC, AMD EPYC 9755).", "HSE06-D3(BJ) single point, with a search for lower electronic states (126 atoms): 12 s on one H200.", "ωB97M-V single point, with a search for lower electronic states (126 atoms): 25 s on one H200.", "rev-vdW-DF2 single points on 2 structures in the DFT code, with a search for lower electronic states (141 atoms): 119 s on 16 vCPUs (AMD EPYC).", "RPBE single points on 2 structures in the DFT code, with a search for lower electronic states (141 atoms): 83 s on 16 vCPUs (AMD EPYC).", "HSE06-D3(BJ) single points on 2 structures in the DFT code, with a search for lower electronic states (141 atoms): 27 s on one H200.", "ωB97M-V single points on 2 structures in the DFT code, with a search for lower electronic states (141 atoms): 62 s on one H100.", "r²SCAN+rVV10 force constants by finite differences in the DFT code, 3 runs (126 to 141 atoms): 578 to 997 s each on 16 vCPUs (AMD EPYC).", "r²SCAN+rVV10 force constants by finite differences in the DFT code, 2 runs (2 to 15 atoms): 41 to 146 s each on 8 vCPUs (AMD EPYC).", "search for low forms with the learned potential PET-MAD and D3(BJ), 3 runs (122 to 139 atoms): 1,740 to 3,871 s each on 16 vCPUs (AMD EPYC, Intel Xeon).", "search for low forms with the learned potential PET-MAD and D3(BJ) (126 atoms): 1,660 s on 32 vCPUs (Intel Xeon).", "HSE06-D3(BJ) single point, with a search for lower electronic states (139 atoms): 16 s on one H100.", "ωB97M-V single point, with a search for lower electronic states (139 atoms): 35 s on one H100.", "r²SCAN+rVV10 relaxation of a molecule in the DFT code, with the learned potential OrbMol-v2 choosing the steps, 2 runs (2 to 15 atoms): 12 to 27 s each on 16 vCPUs (AMD EPYC).", "r²SCAN+rVV10 single point of a molecule in the DFT code, with a search for lower electronic states (15 atoms): 29 s on 16 vCPUs (AMD EPYC).", "rev-vdW-DF2 single point of a molecule in the DFT code, with a search for lower electronic states (15 atoms): 20 s on 16 vCPUs (AMD EPYC).", "RPBE single point of a molecule in the DFT code, with a search for lower electronic states (15 atoms): 13 s on 16 vCPUs (AMD EPYC)."]}